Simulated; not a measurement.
{"formula": "Rb3YF6", "space_group": "Fm-3m", "property": "spin–orbit splittings at the band edges", "method": {"name": "r²SCAN with spin–orbit coupling", "program": "dft", "known_error": "In our tests on 11 semiconductors with no atom heavier than tellurium, r²SCAN's split-off energies were typically 5% under the measured ones (in Carrier and Wei, arXiv:cond-mat/0403409), while its gaps are usually too narrow, and its spin splittings have had only one test against measurement (Sakano et al., arXiv:1205.3005)."}, "notes": ["The bands, and so the gap, were made self-consistent with spin–orbit coupling, with no atom moved.", "The crystal has an inversion, which with time reversal keeps every level twofold, so no band's spins are split.", "The remaining notes are on the crystal's structure and ground state.", "The gap of a halide in r²SCAN is typically 25 to 35% too narrow, by our tests."], "values": {"r²SCAN_gap_without_the_coupling_eV": 6.65, "r²SCAN_gap_with_the_coupling_eV": 6.61, "valence_top_at": "X", "conduction_bottom_at": "Γ", "valence_spin_splitting_meV": 0, "valence_spin_splitting_coefficient_α_eV_Å": 0, "conduction_spin_splitting_meV": 0, "conduction_spin_splitting_coefficient_α_eV_Å": 0}, "structure": {"cell": {"a": 9.566}, "sites": [["Rb", "4a", 0, 0, 0], ["Rb", "8c", 0.25, 0.25, 0.25], ["Y", "4b", 0.5, 0.5, 0.5], ["F", "24e", 0.2745, 0, 0]], "relaxed_in": "r²SCAN", "starting_structure": "a calculated one from the Materials Cloud three-dimensional crystals database, as copied in the data set Massive Atomic Diversity"}, "ground_state": {"method": "r²SCAN", "program": "dft", "energy_above_hull_meV_per_atom": 66, "magnetic_order": "none"}, "notes_on_the_results": {"notes": ["Without the coupling, neither edge is a threefold level that lies clear of the other bands, so no split-off energy is given.", "The remaining notes are on the crystal's structure and ground state.", "Another structure of this formula, one built by analogy with a form of K₃YF₆, in space group P2_1/c, lies 57 meV per atom below the crystal."]}, "run_times": {"this_property": ["r²SCAN+SOC single point with band energies (10 atoms, 4×4×4 k-mesh, with a search for the band edges over many further k-points): 7 s on 16 vCPUs (AMD EPYC)."]}}